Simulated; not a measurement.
{"formula": "VO(TeO3)", "space_group": "P2_1/c", "property": "a calculation that gave no result", "of": {"calculation": "magnetocrystalline anisotropy", "settings": {"functional": "r2SCAN", "self-consistent": false}}, "method": {"name": "magnetocrystalline anisotropy, for the crystal as relaxed in r²SCAN+U (U = 1 eV on V)", "program": "dft"}, "notes": ["The remaining notes are on the crystal's structure and ground state.", "r²SCAN+U can choose the wrong magnetic order, or give one to a crystal that really has none.", "A U can give moments to a compound with one d electron that really has none, as it does the metal SrVO₃, and VO₂, whose ions really pair."], "structure": {"cell": {"a": 5.115, "b": 4.945, "c": 12.675, "beta": 106.01}, "sites": [["V", "4e", 0.1182, 0.2238, 0.067], ["Te", "4e", 0.3223, 0.195, 0.3341], ["O", "4e", 0.0722, 0.077, 0.2019], ["O", "4e", 0.1262, 0.049, 0.4304], ["O", "4e", 0.2391, 0.5481, 0.5143], ["O", "4e", 0.4456, 0.1121, 0.6598]], "relaxed_in": "r²SCAN+U (U = 1 eV on V)", "starting_structure": "a calculated one from the Materials Project"}, "ground_state": {"method": "r²SCAN+U", "program": "dft", "energy_above_hull_meV_per_atom": 0, "magnetic_order": "ferromagnetic"}, "notes_on_the_results": {"notes": ["The anisotropy is not settled, since second variation couldn't be solved, and self-consistent runs alone aren't made for an order of so low a symmetry. The finest k-mesh has 60 points, with a smearing of 0.05 eV.", "The remaining notes are on the crystal's structure and ground state.", "Another structure of this formula, a measured one (COD 1530411) in space group P2_1/c too but with its atoms arranged differently, lies 10 meV per atom above the crystal.", "The gap depends on the magnetic order: on the k-points of the final runs in r²SCAN+U, an order with opposed spins at +1.2 meV per V has a gap about 0.4 eV wider than the given order's."]}, "run_times": {"this_calculation": ["r²SCAN single point with force-theorem magnetic anisotropy, stopped by an error (24 atoms, 36 k-points, spin-polarised): 37 s on 16 vCPUs (AMD EPYC).", "r²SCAN single point, 2 runs (24 atoms, spin-polarised): 21 s (36 k-points) and 26 s (60 k-points) on 16 vCPUs (AMD EPYC).", "pymatgen, Ewald sums of magnetic dipoles: 2 s on 4 vCPUs (AMD EPYC).", "Together these used 23 vCPU-minutes."]}}